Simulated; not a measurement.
{"formula": "RbBe2P3O10", "space_group": "C2/c", "property": "Seebeck coefficient against doping and temperature", "of": {"carriers": "electrons"}, "method": {"name": "Boltzmann equation at a constant relaxation time, on HSE06's bands with spin–orbit coupling, as our own script fitted them to its levels and r²SCAN's", "program": "The DFT code and BoltzTraP2 26.3.1", "known_error": "In our only tests with gaps over 1 eV in r²SCAN, on three oxides and TiCoSb, whose gaps reach 2.2 eV, it fell short of all 14 measured coefficients, typically by a third."}, "notes": ["BoltzTraP2 interpolated the bands from 121 k-points that symmetry leaves distinct, and misses further points near the edges by about 1 meV.", "Each mass is that of one parabolic band with as many electrons and the same conductivity or Seebeck coefficient.", "The values without an axis are for grains of all orientations side by side. In so low a symmetry the axes are the conductivity's principal ones, which are found anew at each doping and temperature.", "While one sign of carrier conducts, the coefficient depends on how the relaxation time changes with energy, and not on its length. The second set of values has scattering in proportion to the density of states, which in doped crystals missed measurements by more, nearly always falling short, and sometimes had the wrong sign.", "The highest power factor is sought among the dopings of 10¹⁷ to 10²¹ per cm³ that give the coefficient the carriers' own sign, and leave the Fermi level within 0.5 eV of the gap.", "Doping only moves the Fermi level in the static crystal's bands, which is crude at 10²¹ per cm³. Phonon drag and polarons are left out, and whether the crystal can be so doped or so heated isn't calculated.", "The remaining notes are on the crystal's structure and ground state.", "The gap in r²SCAN is typically 20 to 30% too narrow, by our tests."], "caution": "Some of these results are doubtful; see the notes after them.", "values": {"net_doping_per_cm3": [1e+18, 1e+19, 1e+20, 1e+21], "seebeck_coefficient_microvolt_per_K": {"300 K": [-414, -222, -73, null], "600 K": [-503, -308, -131, null], "900 K": [-557, -360, -174, null]}, "seebeck_coefficient_with_scattering_by_density_of_states_microvolt_per_K": {"300 K": [-365, -179, -49, null], "600 K": [-456, -262, -95, null], "900 K": [-508, -312, -132, null]}, "seebeck_coefficient_by_axis_microvolt_per_K": {"best conducting": {"300 K": [-414, -222, -73, null], "600 K": [-503, -307, -131, null], "900 K": [-556, -359, -174, null]}, "second": {"300 K": [-414, -222, -73, null], "600 K": [-503, -307, -131, null], "900 K": [-556, -360, -174, null]}, "third": {"300 K": [-414, -222, -73, null], "600 K": [-504, -308, -131, null], "900 K": [-557, -360, -174, null]}}, "conductivity_over_relaxation_time_1e18_per_ohm_m_s": {"300 K": [0.052, 0.52, 5.0, null], "600 K": [0.051, 0.51, 5.0, null], "900 K": [0.05, 0.5, 4.9, null]}, "conductivity_over_relaxation_time_by_axis_1e18_per_ohm_m_s": {"best conducting": {"300 K": [0.054, 0.54, 5.2, null], "600 K": [0.053, 0.53, 5.2, null], "900 K": [0.052, 0.52, 5.1, null]}, "second": {"300 K": [0.051, 0.51, 5.0, null], "600 K": [0.05, 0.5, 4.9, null], "900 K": [0.049, 0.49, 4.8, null]}, "third": {"300 K": [0.05, 0.5, 4.9, null], "600 K": [0.049, 0.49, 4.8, null], "900 K": [0.048, 0.48, 4.8, null]}}, "fermi_level_above_the_conduction_band_bottom_eV": {"300 K": [-0.06, 0.01, 0.14, null], "600 K": [-0.17, -0.05, 0.12, null], "900 K": [-0.31, -0.12, 0.1, null]}, "conductivity_mass_in_electron_masses": {"300 K": [0.54, 0.55, 0.56, null], "600 K": [0.55, 0.56, 0.57, null], "900 K": [0.57, 0.57, 0.58, null]}, "seebeck_mass_in_electron_masses": {"300 K": [0.54, 0.54, 0.54, null], "600 K": [0.54, 0.54, 0.54, null], "900 K": [0.54, 0.54, 0.55, null]}, "highest_power_factor_over_relaxation_time_1e10_W_per_m_K2_s": {"300 K": 3.1, "600 K": 8.5, "900 K": 16}, "doping_at_that_power_factor_per_cm3": {"300 K": 4e+19, "600 K": 9e+19, "900 K": 2e+20}, "seebeck_coefficient_at_that_power_factor_microvolt_per_K": {"300 K": -130, "600 K": -136, "900 K": -132}, "gap_of_these_bands_eV": 7.6}, "structure": {"cell": {"a": 12.213, "b": 8.715, "c": 8.956, "beta": 117.4}, "sites": [["Rb", "4e", 0, 0.2001, 0.25], ["Be", "8f", 0.2438, 0.0438, 0.0623], ["P", "4e", 0, 0.6188, 0.25], ["P", "8f", 0.1828, 0.1849, 0.7467], ["O", "8f", 0.0486, 0.2709, 0.6523], ["O", "8f", 0.106, 0.4727, 0.8763], ["O", "8f", 0.1707, 0.0675, 0.8625], ["O", "8f", 0.1955, 0.115, 0.6018], ["O", "8f", 0.2246, 0.1893, 0.1629]], "relaxed_in": "r²SCAN", "starting_structure": "a measured one from the Crystallography Open Database"}, "ground_state": {"method": "r²SCAN", "program": "dft", "energy_above_hull_meV_per_atom": 0, "magnetic_order": "none"}, "notes_on_the_results": {"notes": ["The bands are r²SCAN's, corrected by a fit to HSE06's own levels at 36 k-points. Near the edges the fit misses a point that is left out of it by about 1 meV, on average.", "The bands have a gap of 7.60 eV, against a gap of 6.43 eV in r²SCAN with spin–orbit coupling.", "Within 0.3 eV of their bottom, the conduction bands have minima at Γ (one valley).", "A null Seebeck coefficient at one doping is where the Fermi level would lie over 0.5 eV beyond the gap, which wasn't calculated."]}, "run_times": {"this_property": ["r²SCAN+SOC single point with band energies, 4 runs (32 atoms, 3×3×3 k-mesh): from 16 s (bands at 6 k-points) to 72 s (bands at 86 k-points) on 16 vCPUs (AMD EPYC), summing to 2.9 min.", "Gaussian-process model of a hybrid's correction to the bands, 3 runs: 1 to 2 s each on 4 vCPUs (AMD EPYC), summing to 4 s.", "HSE06+SOC single point with band energies, 4 runs (32 atoms, 12 k-points, light settings): from 60 s (bands at 6 k-points) to 1.8 min (bands at 9 k-points) on 32 vCPUs, summing to 5.7 min.", "BoltzTraP2, band interpolation and Boltzmann transport (32 atoms, 14 bands, 121 irreducible k-points): 4 s on 4 vCPUs (AMD EPYC).", "BoltzTraP2, band interpolation and search for valleys (32 atoms, 14 bands, 121 irreducible k-points): 2 s on 4 vCPUs (AMD EPYC).", "Together these used 3.8 vCPU-hours."]}}